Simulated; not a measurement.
{"formula": "La4SiAs2Se", "space_group": "P2/m", "property": "plasma frequency and Fermi velocity", "method": {"name": "r²SCAN+rVV10", "program": "The DFT code and BoltzTraP2 26.3.1", "known_error": "In our tests on 28 metals, its plasma frequencies missed the measured ones by 13% in the median and were mostly too high, most of all in the magnets Fe and FeSn, at 1.7 and 2.6 times the measured."}, "notes": ["BoltzTraP2 interpolated the bands from 666 irreducible k-points. The sums over the Fermi surface are at 300 K, without spin–orbit coupling. The plasma frequency is Drude's, unscreened. All electrons are taken to have one mean free path λ, which isn't calculated. Correlations that make electrons heavier are left out."], "values": {"plasma_frequency_eV": 1.57, "rms_fermi_velocity_1e5_m_per_s": 4.69, "resistivity_times_mean_free_path_1e-16_ohm_m2": 98.4, "lowest_plasma_frequency_eV": 1.33, "highest_plasma_frequency_eV": 1.74, "resistivity_times_mean_free_path_along_best_axis_1e-16_ohm_m2": 76.9, "resistivity_times_mean_free_path_along_worst_axis_1e-16_ohm_m2": 130}, "structure": {"cell": {"a": 7.561, "b": 4.352, "c": 7.564, "beta": 109.29}, "sites": [["La", "2m", 0.2546, 0, 0.7575], ["La", "2n", 0.2514, 0.5, 0.2478], ["Si", "1a", 0, 0, 0], ["As", "1e", 0.5, 0.5, 0], ["As", "1g", 0.5, 0, 0.5], ["Se", "1f", 0, 0.5, 0.5]], "relaxed_in": "r²SCAN+rVV10", "starting_structure": "a calculated one from the Alexandria database"}, "ground_state": {"method": "r²SCAN+rVV10", "program": "dft", "energy_above_hull_meV_per_atom": 42, "magnetic_order": "none"}, "notes_on_the_results": {"notes": ["The plasma frequency is 1.74 eV along b, 1.60 at 4° from [10−1] and 1.33 at 4° from [101], with a root mean square of 1.57. On their own k-mesh, these sums have 0.13 states per eV and atom at the Fermi level.", "The resistivity times λ is 76.9 × 10⁻¹⁶ Ω m² along b, 102 at 6° from [10−1] and 130 at 6° from [101], with a harmonic mean of 98.4."]}, "run_times": {"this_property": ["r²SCAN+rVV10 single point with band energies, 5 runs (8 atoms, 210 k-points): from 9 s (bands at 320 k-points) to 22 s (bands at 100 k-points) on 16 vCPUs, summing to 74 s.", "BoltzTraP2, band interpolation and Boltzmann transport, 3 runs (8 atoms, 5 bands): from 2 s (241 irreducible k-points) to 4 s (666 irreducible k-points) on 4 vCPUs (Intel Xeon), summing to 9 s.", "Together these used 20 vCPU-minutes."]}}